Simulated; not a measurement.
{"formula": "MgZrCuZn", "space_group": "F-43m", "property": "Bader charges", "method": {"name": "r²SCAN, with Bader's analysis of the density", "program": "our DFT code", "known_error": "In our tests on over 100 crystals, our DFT code's and VASP's mean charges of an element differed by 0.01 e in the median, and by about 0.3 e at most, in perchlorates, where our DFT code's match a calculation with all the electrons."}, "notes": ["A Bader charge is not an oxidation state: in a salt it's usually smaller, and in an alloy it also counts how the atoms share the space.", "Our own script averages the atoms' charges, and gives any maximum of the density on a bond between two like atoms of a non-metal or metalloid to those atoms.", "Electrons between the atoms, as in an electride, count as an atom's unless the density has a maximum there."], "structure": {"cell": {"a": 6.435}, "sites": [["Mg", "4a", 0, 0, 0], ["Zr", "4b", 0.5, 0.5, 0.5], ["Cu", "4c", 0.25, 0.25, 0.25], ["Zn", "4d", 0.75, 0.75, 0.75]], "relaxed_in": "r²SCAN", "starting_structure": "a calculated one from the Alexandria database"}, "values": {"mean_charges_e": {"Mg": 1.56, "Zr": 1.27, "Cu": -1.48, "Zn": -1.35}, "mean_basin_volumes_Å3": {"Mg": 5.8, "Zr": 16.2, "Cu": 22.2, "Zn": 22.5}}, "ground_state": {"method": "r²SCAN", "program": "our DFT code", "energy_above_hull_meV_per_atom": 10, "magnetic_order": "none"}, "run_times": {"this_property": ["Our DFT code, r²SCAN single point with Bader charges (4 atoms, 15×15×15 k-mesh): 9 s on 4 vCPUs (AMD EPYC)."]}}